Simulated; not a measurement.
{"formula": "MgS2O7", "space_group": "P-1", "property": "spin–orbit splittings at the band edges", "method": {"name": "r²SCAN with spin–orbit coupling", "program": "dft", "known_error": "In our tests on 11 semiconductors with no atom heavier than tellurium, r²SCAN's split-off energies were typically 5% under the measured ones (in Carrier and Wei, arXiv:cond-mat/0403409), while its gaps are usually too narrow, and its spin splittings have had only one test against measurement (Sakano et al., arXiv:1205.3005)."}, "notes": ["The bands, and so the gap, were made self-consistent with spin–orbit coupling, with no atom moved.", "The crystal has an inversion, which with time reversal keeps every level twofold, so no band's spins are split.", "The remaining notes are on the crystal's structure and ground state.", "The gap in r²SCAN is typically 20 to 30% too narrow, by our tests."], "values": {"r²SCAN_gap_without_the_coupling_eV": 6.62, "r²SCAN_gap_with_the_coupling_eV": 6.62, "valence_top_at": "Γ", "conduction_bottom_at": "Γ", "valence_spin_splitting_meV": 0, "valence_spin_splitting_coefficient_α_eV_Å": 0, "conduction_spin_splitting_meV": 0, "conduction_spin_splitting_coefficient_α_eV_Å": 0}, "structure": {"cell": {"a": 4.911, "b": 6.982, "c": 8.237, "alpha": 92.44, "beta": 94.7, "gamma": 105.99}, "sites": [["Mg", "1a", 0, 0, 0], ["Mg", "1h", 0.5, 0.5, 0.5], ["S", "2i", 0.0043, 0.643, 0.2662], ["S", "2i", 0.3685, 0.7505, 0.811], ["O", "2i", 0.0884, 0.8077, 0.1646], ["O", "2i", 0.1578, 0.3212, 0.6025], ["O", "2i", 0.1584, 0.8591, 0.8199], ["O", "2i", 0.2169, 0.5243, 0.8622], ["O", "2i", 0.2328, 0.558, 0.3148], ["O", "2i", 0.3974, 0.1893, 0.063], ["O", "2i", 0.4467, 0.7294, 0.647]], "relaxed_in": "r²SCAN", "starting_structure": "a calculated one from the Materials Project"}, "ground_state": {"method": "r²SCAN", "program": "dft", "energy_above_hull_meV_per_atom": 0, "magnetic_order": "none"}, "notes_on_the_results": {"notes": ["Without the coupling, neither edge is a threefold level that lies clear of the other bands, so no split-off energy is given."]}, "run_times": {"this_property": ["r²SCAN+SOC single point with band energies (20 atoms, 40 k-points, with a search for the band edges): 5.9 min on 16 vCPUs (Intel Xeon)."]}}